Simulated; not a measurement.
{"formula": "K3NpF8", "space_group": "I4/mmm", "property": "effective masses", "method": {"name": "r²SCAN without spin–orbit coupling or phonons, as the bare bands' conductivity masses, averaged over each edge's carriers at 300 K", "program": "The DFT code and BoltzTraP2 26.3.1"}, "notes": ["A carrier's mass is the harmonic mean over directions.", "The distance to the next band is the least at one k-point, among the states within 0.1 eV of the edge.", "A density-of-states mass is that of one band with both spins which would hold as many carriers.", "The moments are held in their order, which a real crystal may have lost at 300 K. Another order, even of nearly the same energy, can halve or double a heavy mass.", "Values are capped at 50 mₑ. A heavier mass is only rough, and the interpolation's noise can make it far too light.", "In reality an actinide's 5f bands are much changed by spin–orbit coupling and by correlation, which are left out, so the figures for any edge that is made of them are only a rough guide.", "Coordinates of k are in the reciprocal axes of the conventional cell.", "The remaining notes are on the crystal's structure and ground state.", "A partly filled 5f shell has several states in r²SCAN, and a calculation can end in one that is up to 0.1 eV per atom above the lowest, with another gap and another ranking of the magnetic orders.", "The ground state's moments on neptunium are the spins alone, without the orbital moments that spin–orbit coupling brings. The real moments on neptunium, and their order, may be quite different, or they may vanish.", "r²SCAN puts the filled 5f levels of neptunium too high and the empty ones too low, so the real gap may be much wider than r²SCAN's, as it was by 1.5 to 2 eV in our tests of three dioxides.", "r²SCAN can choose the wrong magnetic order, or give one to a crystal that really has none."], "caution": "Some of these results are doubtful; see the notes after them.", "values": {"electron_mass_mₑ": "over 50", "electron_masses_by_direction_mₑ": {"in the ab plane": "over 50", "along c": "over 50"}, "electron_density_of_states_mass_mₑ": 16, "effective_density_of_conduction_states_at_300_K_per_cm3": 1.6e+21, "conduction_bottom_at": "Γ", "distance_to_the_next_conduction_band_of_its_spin_eV": 0.35, "distance_to_the_conduction_bottom_of_the_other_spin_eV": 1.33, "hole_mass_mₑ": "over 50", "hole_masses_by_direction_mₑ": {"in the ab plane": "over 50", "along c": "over 50"}, "hole_density_of_states_mass_mₑ": 27, "effective_density_of_valence_states_at_300_K_per_cm3": 3.6e+21, "valence_top_at": "zone-boundary point k = (0.5, 0.5, 0)", "distance_to_the_next_valence_band_of_its_spin_eV": 0.0, "distance_to_the_valence_top_of_the_other_spin_eV": 1.65}, "structure": {"cell": {"a": 5.91, "c": 11.645}, "sites": [["K", "2a", 0, 0, 0], ["K", "4d", 0, 0.5, 0.25], ["Np", "2b", 0, 0, 0.5], ["F", "16m", 0.2144, 0.2144, 0.3919]], "relaxed_in": "r²SCAN", "starting_structure": "a calculated one, made by putting other elements into a structure from the Materials Project or the Crystallography Open Database and relaxing it with the learned potential PET-OMat"}, "ground_state": {"method": "r²SCAN", "program": "dft", "energy_above_hull_meV_per_atom": 0, "magnetic_order": "ferromagnetic", "kind_of_order_is_decided_in_this_method": false}, "notes_on_the_results": {"notes": ["Electrons, whose edge lies at Γ: 120 mₑ in the ab plane and 130 along c, with a harmonic mean of 130. Their density-of-states mass, that of one band with both spins which would hold as many carriers as all their valleys do, is 15.7 mₑ. At the edge's own wavevector, the next band of its spin lies 0.45 eV higher. Among the states within 0.1 eV of the edge, that vertical distance falls to about 0.35 eV. The other spin's edge lies about 1.33 eV higher.", "Holes, whose edge lies at the zone-boundary point k = (0.5, 0.5, 0): 100 mₑ in the ab plane and 510 along c, with a harmonic mean of 140. Their density-of-states mass, that of one band with both spins which would hold as many carriers as all their valleys do, is 27.5 mₑ. At the edge's own wavevector, the next band of its spin lies 0.02 eV lower. Among the states within 0.1 eV of the edge, that vertical distance falls to zero. The other spin's edge lies about 1.65 eV lower.", "HSE06 puts the conduction bottom at zone-boundary point k = (0.5, 0, 0.5), so the electrons' masses may differ from these.", "The gap of these bands, 0.89 eV, is well under HSE06's, 3.40, so their edges may be other states than the real ones, or have other shapes.", "The remaining notes are on the crystal's structure and ground state.", "The magnetic order is undecided, since the lowest states are too close to rank with confidence."], "on_the_method": {"known_error": "We have no test on magnets or on bands as narrow as its electrons' and holes', whose masses depend strongly on the functional, and whose real carriers often hop as small polarons."}}, "run_times": {"this_property": ["r²SCAN single point with band energies, 4 runs (12 atoms, 200 k-points, spin-polarised): from 16 s to 26 s (both of those: bands at 320 k-points) on 16 vCPUs, summing to 78 s.", "BoltzTraP2, band interpolation and Boltzmann transport (12 atoms, 5 bands, 30 irreducible k-points): 4 s on 4 vCPUs (Intel Xeon).", "Together these used 21 vCPU-minutes."]}}